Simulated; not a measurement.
{"formula": "BaAg2SiSe4", "space_group": "I222", "property": "spin–orbit splittings at the band edges", "method": {"name": "r²SCAN with spin–orbit coupling", "program": "dft", "known_error": "In our tests on 11 semiconductors with no atom heavier than tellurium, r²SCAN's split-off energies were typically 5% under the measured ones (in Carrier and Wei, arXiv:cond-mat/0403409), while its gaps are usually too narrow, and its spin splittings have had only one test against measurement (Sakano et al., arXiv:1205.3005)."}, "notes": ["The bands, and so the gap, were made self-consistent with spin–orbit coupling, with no atom moved.", "Coordinates of k are in the reciprocal axes of the conventional cell.", "The remaining notes are on the crystal's structure and ground state.", "r²SCAN+rVV10 puts Cu's and Ag's filled d levels too high, so such a compound's gap is typically 0.6 to 1.1 eV too narrow, and can close."], "values": {"r²SCAN_gap_without_the_coupling_eV": 0.76, "r²SCAN_gap_with_the_coupling_eV": 0.76, "valence_top_at": "zone-boundary point k = (0, 0, 1)", "conduction_bottom_at": "Γ", "valence_spin_splitting_meV": 0, "valence_spin_splitting_coefficient_α_eV_Å": "under 0.05", "conduction_spin_splitting_meV": 0, "conduction_spin_splitting_coefficient_α_eV_Å": 0.07}, "measured": ["Measured on Ag2BaSiSe4 (tetragonal, I-42m): band gap 1.83 eV."], "structure": {"cell": {"a": 7.004, "b": 7.204, "c": 8.172}, "sites": [["Ag", "4i", 0, 0, 0.3116], ["Ba", "2b", 0.5, 0, 0], ["Si", "2d", 0, 0.5, 0], ["Se", "8k", 0.1869, 0.3115, 0.8436]], "relaxed_in": "r²SCAN+rVV10", "starting_structure": "a calculated one, made by putting other elements into a structure from the Materials Project or the Crystallography Open Database and relaxing it with the learned potential PET-OMat"}, "ground_state": {"method": "r²SCAN+rVV10", "program": "dft", "energy_above_hull_meV_per_atom": 0, "magnetic_order": "none"}, "notes_on_the_results": {"notes": ["Without the coupling, neither edge is a threefold level that lies clear of the other bands, so no split-off energy is given.", "Spins at the valence edge: the band's two branches lie within 1 meV of each other. Near the zone-boundary point k = (0, 0, 1) they have no splitting that is linear in k, or one with a coefficient under 0.05 eV Å. The fit gives about 0.019, which is too small to be resolved here.", "Spins at the conduction edge: the band's two branches lie within 1 meV of each other. Near Γ they part by 2αk, with a linear coefficient α of 0.07 eV Å along [1 0 0], under 0.05 along [0 1 0], and next to nothing at right angles to both. The spins turn the opposite way to k as k goes round the point, in Dresselhaus's pattern. Their component along any one axis makes up at most 86% of their squared length, with each direction of k weighted by its splitting squared. Rashba's pattern makes up 0% of the spins' squared length, with the same weights."]}, "run_times": {"this_property": ["r²SCAN single point, 2 runs (8 atoms): 10 s (4×4×4 k-mesh) and 18 s (192 k-points) on 4 vCPUs (AMD EPYC).", "r²SCAN single point with band energies, 2 runs (8 atoms, 108 k-points): 11 s (bands at 8 k-points) and 34 s (bands at 102 k-points) on 4 vCPUs (AMD EPYC).", "r²SCAN+SOC single point with band energies (8 atoms, 72 k-points, with a search for the band edges over many further k-points): 46 s on 16 vCPUs (AMD EPYC).", "Together these used 17 vCPU-minutes."]}}